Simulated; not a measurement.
{"formula": "VRhAu", "space_group": "Cmcm", "property": "orbital make-up of the electronic states", "method": {"name": "r²SCAN, with Löwdin's projections of the states", "program": "our DFT code", "known_error": "In our tests on 61 crystals, our DFT code and VASP agreed within 0.05 eV on a centre and 1 point on a share nine times in ten, but another choice of orbitals often changes a share by 10 to 60% of itself, and typically moves a centre by 0.1 eV, or by 0.3 for an early metal's d and 0.7 for a metal's p."}, "notes": ["Our DFT code projects the states on free atoms' orbitals, made orthogonal by Löwdin's method, and our own script averages over energy, so counts and shares are approximate.", "A shell's centre is the mean energy of the middle 80% of its filled states, over all its element's atoms, and its marks are the means around their 10% and 90% points. Its count includes its share of the bonds, so a formally empty shell has one too.", "Energies are from the Fermi level, and states are counted down to −12 eV, or −17 for V 3d. A shell may have gaps between its marks, so its centre is a mean and needn't be a level. Weight in a distant band can pull a mark far out, and the centre too.", "Densities of states are of both spins, and are converged to about 5%, except beside narrow peaks and in dips. Those at the Fermi level are averaged over about 0.1 eV, so beside a steep edge they take in its tail.", "The rest of the states lies in shells that aren't named, such as most elements' outer s, or in no orbital, as between the atoms. Most metals' empty p shells aren't projected on, so their neighbours' counts and shares take in part of that weight.", "These states are calculated without spin–orbit coupling, which would split Au 5d."], "values": {"filled_shells": {"V 3d": {"electrons_per_atom": 3.9, "centre_eV": -2.07, "lower_mark_eV": -4.6, "upper_mark_eV": -0.3}, "Rh 4d": {"electrons_per_atom": 8.3, "centre_eV": -2.99, "lower_mark_eV": -5.0, "upper_mark_eV": -1.3}, "Au 5d": {"electrons_per_atom": 9.7, "centre_eV": -4.55, "lower_mark_eV": -6.2, "upper_mark_eV": -2.4}}, "states_at_the_fermi_level_per_eV_per_atom": 0.6, "mean_states_per_eV_per_atom_in_ranges_from_the_fermi_level": {"−1.5 to 0 eV": 0.79, "−0.3 to 0 eV": 0.68, "0 to 0.3 eV": 0.56, "0 to 1.5 eV": 0.79}, "shares_at_the_fermi_level_percent": {"V 3d": 52, "Rh 4d": 25, "Au 5d": 5, "the rest": 17}, "states_at_the_fermi_level_per_eV_per_atom_of_its_element": {"V 3d": 0.94, "Rh 4d": 0.46, "Au 5d": 0.093}}, "structure": {"cell": {"a": 2.761, "b": 16.605, "c": 3.924}, "sites": [["V", "4c", 0, 0.0429, 0.25], ["Rh", "4c", 0, 0.4031, 0.25], ["Au", "4c", 0, 0.2017, 0.25]], "relaxed_in": "r²SCAN", "starting_structure": "a calculated one from the Alexandria database"}, "ground_state": {"method": "r²SCAN", "program": "our DFT code", "energy_above_hull_meV_per_atom": 74, "magnetic_order": "none"}, "notes_on_the_results": {"notes": ["Within 1.5 eV of the Fermi level the density of states, per eV and atom and averaged over about 0.1 eV, is highest (1.39) at +1.45 eV. Within 1.5 eV of the Fermi level it is lowest (0.52) at +0.35 eV."]}, "run_times": {"this_property": ["Our DFT code, r²SCAN single point with density of states (6 atoms, 1,521 k-points, 9,792-point k-mesh for the density of states): 34 s on 16 vCPUs (AMD EPYC)."]}}